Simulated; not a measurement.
{"formula": "ScPtCu2", "space_group": "I4/mmm", "property": "electric field gradients and quadrupole couplings", "method": {"name": "r²SCAN", "program": "dft", "known_error": "These runs use's own PAW data, which differ from the ground state's."}, "notes": ["The gradients are for atoms at rest. Vzz is the tensor's principal value of largest size. A coupling is the size of eQVzz/h, for the isotope's tabulated quadrupole moment Q (Stone, IAEA, INDC(NDS)-0833, 2021).", "Spin–orbit coupling is left out, which can move the gradients at and beside Pt. In our tests it moved some heavy elements' by next to nothing, and Bi's in Bi₂Se₃ by over half.", "We haven't compared a gradient at Pt with measurement, so the known error doesn't cover it."], "caution": "Some of these results are doubtful; see the notes after them.", "values": {"sites": {"Sc": {"Vzz_1e21_V_per_m2": 2.22, "asymmetry": 0.0, "isotope": "45Sc", "quadrupole_coupling_size_MHz": 11.8, "highest_NQR_line_MHz": 2.54}, "Pt": {"Vzz_1e21_V_per_m2": -32.9, "asymmetry": 0.0, "Vzz_axis": "along c"}, "Cu": {"Vzz_1e21_V_per_m2": -1.34, "asymmetry": 0.0, "isotope": "63Cu", "quadrupole_coupling_size_MHz": 7.12, "highest_NQR_line_MHz": 3.56}}}, "structure": {"cell": {"a": 3.804, "c": 7.97}, "sites": [["Sc", "2a", 0, 0, 0], ["Pt", "2b", 0, 0, 0.5], ["Cu", "4d", 0, 0.5, 0.25]], "relaxed_in": "r²SCAN", "starting_structure": "a calculated one from the Alexandria database"}, "ground_state": {"method": "r²SCAN", "program": "dft", "energy_above_hull_meV_per_atom": 40, "magnetic_order": "none"}, "notes_on_the_results": {"notes": ["By Löwdin's projections in the DFT code, Pt's d orbitals hold 9.12 electrons, and dxy + dx²−y² − (dxz + dyz)/2 − dz² is −0.05, with z along the axis of Vzz. These counts move charge from anions to cations, so they compare only between sites with like neighbours, and to about 0.03 electron. A positive imbalance makes Vzz more positive, but uneven p orbitals, which aren't counted, often outweigh it.", "The gradient at Pt is what is left of large parts that cancel.", "At Sc and Cu, a coarser mesh of k-points may change the gradient by up to a quarter, or by 0.04 × 10²¹ V/m² where it is small."]}, "run_times": {"this_property": ["r²SCAN single point with electric field gradients (4 atoms, 18,000 k-points): 37 s on 4 vCPUs (Intel Xeon).", "r²SCAN single point with electric field gradients on a coarser k-mesh as a check (4 atoms, 6,912 k-points): 54 s on 4 vCPUs (Intel Xeon).", "r²SCAN single point (4 atoms, 3,888 k-points): 39 s on 4 vCPUs (Intel Xeon).", "Together these used 8.7 vCPU-minutes."]}}